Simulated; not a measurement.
{"formula": "BaSi2P2", "space_group": "P4_2mc", "property": "point defect", "of": {"defect": "Se on P's site"}, "method": {"name": "HSE06 supercell at one k-point, with the atoms held where r²SCAN left them after a search in PBEsol, and corrected for its size", "program": "VASP 6.6.1, with our DFT code for the band gap and the permittivities, and pydefect 0.10.1 for the correction"}, "notes": ["Charges from +1 to −1 were calculated, in a supercell of 60 atoms whose images lie 10.6 Å apart. There, at one mean-value k-point, away from Γ, VASP relaxed eleven defect structures with PBEsol, and then, with r²SCAN, the best at each charge that the defect held. A relaxation stops, often at its first step in the second functional, once it is predicted to gain under 4 meV more in the first or 8 meV in the second, and that gain is counted. One that runs out of steps may have up to 50 meV left. The size correction (after Kumagai and Oba) uses a static permittivity of 14.7 to 16.7 by axis.", "Only the nearest neighbours are listed, so longer bonds may be left out."], "caution": "Some of these results are doubtful; see the notes after them.", "values": {"host_band_gap_eV": 1.34, "stable_charges": [1, 0, -1], "transition_levels": [{"charges": "+1/0", "above_valence_band_eV": 1.3, "below_conduction_band_eV": 0.04, "kind": "shallow donor"}, {"charges": "0/-1", "above_valence_band_eV": 1.31, "below_conduction_band_eV": 0.03}]}, "structure": {"cell": {"a": 7.509, "c": 8.347}, "sites": [["Ba", "2a", 0, 0, 0], ["Ba", "2c", 0, 0.5, 0.0302], ["Si", "4e", 0.1671, 0.5, 0.6136], ["Si", "4e", 0.3347, 0.5, 0.3704], ["P", "8f", 0.2382, 0.257, 0.7578]], "relaxed_in": "r²SCAN", "starting_structure": "a guess, made by putting other elements into another crystal's structure, and relaxing or resizing it with learned potentials"}, "ground_state": {"method": "r²SCAN", "program": "our DFT code", "energy_above_hull_meV_per_atom": 0, "magnetic_order": "none"}, "notes_on_the_results": {"notes": ["VASP then ran HSE06 on three of the defect's structures and on the perfect cell, with the atoms held. Those are the states that were stable in r²SCAN or might become so, and the hybrid hasn't tested any other charge. The valence-band top is the perfect cell's highest level, moved by r²SCAN's step from its k-point to the true top, and the gap of 1.3 eV is HSE06's by our DFT code.", "As the Fermi level rises through the gap, the defect's charge goes from +1 to 0, then −1. (+1/0) is shallow: no deeper state of its electron was found, and a hydrogen-like model with a calculated band mass of 0.69 free-electron masses binds it by roughly 0.037 eV. (0/−1) lies 1.31 eV above the valence-band top and 0.03 eV below the conduction-band bottom.", "Counting from the valence-band top, the study from r²SCAN's energies, in the same gap, has (+1/0) shallow, about 0.037 eV from the conduction-band bottom by a hydrogen-like model.", "At a charge of +1, it has 2 Si at 2.38 Å, where P had 2 Si at 2.25 Å. At a charge of −1, it has 1 Si at 2.30 Å, where P had 2 Si at 2.25 Å (of which 1 Si is now 3.38 Å away), and lies 0.3 Å off the site, and one Si atom has moved 0.9 Å away from the defect's site.", "In HSE06 some of the charge is in a band at a charge of 0, so that state is left out.", "At a charge of −1 the extra electrons spread widely from each of the search's usual starting structures that settled in PBEsol, whose conduction band lies too low. So four distorted starting structures were relaxed again at a k-point where that band lies 0.23 eV higher. None gave a settled structure with those electrons localised in the gap. A DX centre isn't ruled out.", "These further numbers aren't settled. A state at a charge of 0 isn't counted, since some of the charge is in a band. If it is counted, then by HSE06's own states, at +1, 0 and −1, (+1/0) lies 0.11 eV below the conduction-band bottom. The energy of so spread an electron depends on the cell. At its one k-point, the perfect crystal's lowest empty level lies 0.15 eV above the conduction-band bottom, and the electron gains up to 0.09 eV by exchange with itself.", "A shallow level's depth isn't the hybrid's own, since the model takes its mass and permittivity from the study in r²SCAN. The level (0/−1) lies so near the conduction-band bottom that the charge −1 may not be stable.", "The remaining notes are on the crystal's structure and ground state.", "At its size, the gap in r²SCAN is typically 20 to 40% too narrow, by our tests, and can be under half the real one."], "on_the_method": {"known_error": "Twenty donors' levels were 0.13 eV from measured ones on average, but the eight deeper than 0.1 eV were 0.3 off and the worst 1.2."}}, "run_times": {"this_property": ["Our DFT code, r²SCAN single point (20 atoms, 3×3×3 k-mesh): 17 s on 4 vCPUs (Intel Xeon).", "Our DFT code, HSE06 single point with band energies (20 atoms, 32 k-points, bands at 2 k-points): 4.5 min on 16 vCPUs (Intel Xeon).", "Our DFT code, r²SCAN single point with band energies (20 atoms, 54 k-points, bands at 4 k-points): 25 s on 4 vCPUs (Intel Xeon).", "Our DFT code, r²SCAN DFPT Γ-point phonons, permittivity and Born charges with their ground state (20 atoms, 48 k-points, further k-points of its own for the field's response): 1.7 min on 16 vCPUs (AMD EPYC).", "pydefect, finite-size charge corrections, 15 runs: 1 to 3 s each on 4 vCPUs, summing to 35 s.", "Its runs, timed or not, include those on the perfect crystal, and the semilocal search for the defect's structures."]}}